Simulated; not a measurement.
{"formula": "ZrMnGe", "space_group": "Pnma", "property": "magnetocrystalline anisotropy and orbital moments", "method": {"name": "r²SCAN with spin–orbit coupling, in the projected form, by second variation, summed by tetrahedra, without the spins' canting", "program": "dft", "known_error": "On 20 ferromagnetic metals in our tests, given their measured structures and orders, it had the measured easy direction for 16 and the anisotropy constant within a factor of two for 10, but another order can reverse its sign. r²SCAN has no unique form for spins that can tilt. On 60 random magnets with small cells, in the DFT code but with smearing, older PAW data and coarser k-meshes, the spin–orbit part in its multicollinear form, which we trust less, differed from the projected form's by a median of 21%, and had the other sign for 6."}, "notes": ["In the calculated order, spins are opposed in all of the Mn–Mn pairs at 2.91 Å and in none at 3.91 Å. The real crystal's pattern can be another.", "The anisotropy is for 0 K, and includes the dipolar energy. We haven't tested the orbital moments against measurements.", "The remaining notes are on the crystal's structure and ground state.", "A real form can lie above another if it is made at high pressure or temperature. DFT can also misrank two forms, as r²SCAN puts rutile above anatase, and hcp Co above bcc.", "r²SCAN can give a metal moments that are too large, or that the real one lacks, and can choose the wrong order.", "r²SCAN's large moments on Mn made several metals' volumes over 5% too large in our tests."], "caution": "The crystal's structure or ground state is in some doubt; see the notes after the results.", "structure": {"cell": {"a": 6.646, "b": 3.911, "c": 7.876}, "sites": [["Zr", "4c", 0.0256, 0.25, 0.1756], ["Mn", "4c", 0.1448, 0.25, 0.5607], ["Ge", "4c", 0.268, 0.25, 0.8712]], "relaxed_in": "r²SCAN", "starting_structure": "a calculated one from the Materials Project"}, "values": {"anisotropy_constant_MJ_per_m3": 0.0052, "anisotropy_energy_meV_per_magnetic_atom": 0.0017, "hard_axis": "b", "direction_is_clear_of_the_k_point_error": false, "orbital_moments_μB": {"spins along a": {"Zr": -0.006, "Mn": 0.014}, "spins along c": {"Zr": -0.008, "Mn": 0.01}}}, "ground_state": {"method": "r²SCAN", "program": "dft", "energy_above_hull_meV_per_atom": 6, "magnetic_order": "antiferromagnetic"}, "notes_on_the_results": {"notes": ["Spin–orbit coupling is added to the collinear state by second variation. In r²SCAN the spin moments within atomic spheres are Zr ±0.17, Mn ±3.46 μB.", "The easiest direction comes out as a. Spins along c cost 0.0017 meV per magnetic atom more, and along b, the hardest, 0.0723. The barrier between the first two is K = 0.0052 MJ/m³, to within about 0.0217 from the k-points and how they are summed. K is too near its error, so which direction is easier isn't settled.", "In meV per magnetic atom, the energy along c less that along a is made of +0.0177 from spin–orbit coupling in second variation with smearing, −0.0005 from removing the smearing and −0.0156 from the dipolar fields between the atoms (without a sample's shape). Half the change in each element's spin–orbit energy is Zr −0.0220, Mn +0.0390, Ge +0.0007. That splits what two elements cause together equally between them, and would add up to the first part if second order were exact.", "Orbital moments are means over a site's atoms, projected on orthogonalised (Löwdin) atomic orbitals, in second variation, and positive where parallel to the atom's spin.", "The dipolar part is summed over the spin density of the run without spin–orbit coupling. It leaves out each atom's field on itself, taking an atom to be all the points that lie nearest to it. With touching spheres as the atoms, it would be −0.0137 meV per magnetic atom, in place of −0.0156.", "In its projected form, r²SCAN sees the spin density only along the direction that is being tested, so a tilt of the spins away from that direction has no exchange field. Symmetry lets the spins cant when they lie along some of these directions. The projected form leaves out the energy of that canting, which can exceed the whole anisotropy, and reverse its sign.", "The finest k-mesh has 2,000 points. The directions' energies are summed on it by tetrahedra, which have no smearing but converge more slowly with the k-mesh. The density, the spin and orbital moments and the elements' shares have a Gaussian smearing of 0.1 eV. The PAW data and the cutoff, of 528 eV, are the defaults of the DFT code.", "The remaining notes are on the crystal's structure and ground state.", "The crystal lies 6 meV per atom above another structure of this formula, one built by analogy with a form of HfMnGe, in space group P-62m.", "Against the structure on which the magnetic orders were first compared, the lowest one's relaxation strains the crystal by up to 1.9% and shifts atoms by up to 0.09 Å."]}, "run_times": {"this_property": ["r²SCAN single point (12 atoms, 250 k-points, spin-polarised): 57 s on 8 vCPUs (Intel Xeon).", "NumPy and SciPy, dipolar sum over the spin density: 8 s on 8 vCPUs (Intel Xeon).", "r²SCAN single point with force-theorem magnetic anisotropy, continued from the converged state (12 atoms, 250 k-points, 2,000-point k-mesh for the non-self-consistent bands, spin-polarised): 11 min on 8 vCPUs (Intel Xeon).", "Together these used 94 vCPU-minutes."]}}